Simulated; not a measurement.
{"formula": "In5Ga2Sn", "space_group": "P-1", "property": "relaxed structure and formation energy", "method": {"name": "r²SCAN", "program": "dft", "known_error": "On alloys and other crystals with few anions or none in our tests, it missed measured formation enthalpies by 0.05 eV per atom and volumes by 1.5% on average. Its competing phases and elements may have used any of our builds. Put on one zero, their energies agreed within 0.13 meV per atom in nine of ten, but about one magnetic run in fifty ended in another state."}, "notes": ["DFT took every step of the relaxation. No distortion of lower symmetry was looked for, except any that an order of spins or orbitals brings, so the crystal may be unstable against one.", "The hull is built from a list of measured and predicted phases of these elements, in the same method. Most of those were relaxed by a learned potential and then loosely by DFT, which in a few left the potential's cell as it was.", "The states at the Fermi level are averaged over about 0.1 eV.", "A label such as In1 counts that element's sites, in the structure's order.", "The formation energy is relative to tetragonal In, α-Ga and grey Sn.", "Our list of phases has no other structure of this formula, so none was compared.", "r²SCAN puts grey tin, the reference for Sn, about 0.1 eV per atom too far below white tin, the metal (against the real difference in Mehl et al., arXiv:2010.07168). So a metal's formation energy can be about 0.1 eV too high for each Sn atom, as our fit to measured intermetallics also finds, with a wide scatter. That changes its energy above the hull only where elemental Sn is a competing phase."], "caution": "Some of these results are doubtful; see the notes after them.", "values": {"formation_energy_eV_per_atom": 0.062, "energy_above_hull_meV_per_atom": 74, "cohesive_energy_eV_per_atom": 2.55, "band_gap_eV": 0.0, "states_at_fermi_level_per_eV_per_atom": 0.41, "unenhanced_sommerfeld_coefficient_mJ_per_K2_per_mol_of_atoms": 0.97, "density_g_per_cm3": 6.93, "volume_Å3_per_atom": 24.94, "magnetic_order": "none", "formation_energy_with_spin_orbit_eV_per_atom": 0.061, "band_gap_with_spin_orbit_eV": 0.0, "states_at_fermi_level_with_spin_orbit_per_eV_per_atom": 0.41, "dimensions_of_bonding": 3, "is_polar": false, "nearest_neighbours_Å": {"Ga–Ga": 2.75, "In–Ga": 2.82, "In–Sn": 3.01, "In–In": 3.15}, "neighbours": {"In1": "6 In (2 at 3.15, 2 at 3.17 and 2 at 3.37 Å) and 2 Sn at 3.20 Å", "In2": "4 Ga (3 at 2.90 to 3.01 and 1 at 3.51 Å), 4 In at 3.15 to 3.22 Å and 1 Sn at 3.16 Å", "In3": "3 Ga (1 at 2.82, 1 at 2.99 and 1 at 3.05 Å), 2 Sn at 3.01 and 3.35 Å and 3 In (1 at 3.21, 1 at 3.22 and 1 at 3.37 Å)", "Ga": "1 Ga at 2.75 Å and 7 In (6 at 2.82 to 3.05 and 1 at 3.51 Å)", "Sn": "8 In at 3.01 to 3.35 Å [hexagonal bipyramid]"}, "lowest_mixture_of_other_formulas": [{"formula": "In", "space_group": "Cmce", "share_of_atoms": 0.625, "formation_energy_eV_per_atom": -0.019, "lies_below_the_elements_reference": true, "structure_is_by_analogy": true}, {"formula": "Ga", "share_of_atoms": 0.25}, {"formula": "Sn", "share_of_atoms": 0.125}], "energy_above_that_mixture_meV_per_atom": 74}, "structure": {"cell": {"a": 4.193, "b": 6.403, "c": 7.831, "alpha": 97.32, "beta": 92.98, "gamma": 106.07}, "sites": [["In", "1a", 0, 0, 0], ["In", "2i", 0.5289, 0.1202, 0.7265], ["In", "2i", 0.545, 0.3952, 0.281], ["Ga", "2i", -0.0268, 0.7856, 0.5184], ["Sn", "1c", 0, 0.5, 0]], "relaxed_in": "r²SCAN", "before_relaxation": {"source": "a calculated one from the Alexandria database", "space_group": "P-1", "cell": {"a": 4.33, "b": 6.439, "c": 7.719, "alpha": 104.49, "beta": 91.29, "gamma": 99.96}, "sites": [["In", "1a", 0, 0, 0], ["In", "2i", 0.4839, 0.1166, 0.7276], ["In", "2i", 0.4975, 0.3791, 0.269], ["Ga", "2i", 0.004, 0.7405, 0.4923], ["Sn", "1c", 0, 0.5, 0]]}}, "notes_on_the_results": {"notes": ["The values with spin–orbit coupling rest on a further run, with no atom moved. All the others leave it out. The coupling's change in the states at the Fermi level is only rough, above all near a band's edge, since its tetrahedra aren't corrected for the bands' curvature.", "Started from a learned potential's guess instead, DFT relaxes the crystal into another form, which isn't clearly lower.", "No moments survive from a start with parallel spins."]}, "run_times": {"relaxation_and_ground_state": ["The learned potential PET-MAD, first guess at the structure, which DFT may not use (8 atoms): 18 s on 4 vCPUs (AMD EPYC).", "r²SCAN single point, 4 runs (8 atoms): from 13 s (168 k-points, light settings) to 17 s (60 k-points, spin-polarised) on 4 vCPUs (AMD EPYC), summing to 60 s.", "r²SCAN single point, 4 runs (8 atoms): from 10 s (180 k-points, spin-polarised, light settings) to 18 s (480 k-points) on 16 vCPUs (AMD EPYC), summing to 57 s.", "r²SCAN relaxation, 9 runs (8 atoms): from 6 s (80 k-points, 2 steps) to 48 s (216 k-points, 17 steps) on 16 vCPUs (AMD EPYC), summing to 4.5 min.", "r²SCAN single point with band energies (8 atoms, 240 k-points, bands at 594 k-points): 21 s on 16 vCPUs (AMD EPYC).", "r²SCAN single point with density of states (8 atoms, 105 k-points, 840-point k-mesh for the density of states): 12 s on 16 vCPUs (AMD EPYC).", "r²SCAN+SOC single point with density of states (8 atoms, 105 k-points, 840-point k-mesh for the density of states): 43 s on 16 vCPUs (AMD EPYC).", "Together these used 1.9 vCPU-hours."]}}